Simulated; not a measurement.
{"formula": "Ca4C3S", "space_group": "P1", "property": "optical response and colour of a metal", "method": {"name": "r²SCAN", "program": "dft", "known_error": "In our tests on 21 metals, its reflectance near 633 nm missed the measured one by 4 percentage points in the median, but by 19 to 28 in copper, TiN and AuAl₂, and in an earlier test by 38 in VN."}, "notes": ["The spectrum is that of independent particles, without local fields or spin–orbit coupling. The free electrons' damping isn't calculated, but taken as 0.1 eV. The transitions between bands are smeared by 0.1 eV, and their lifetimes, which would smooth peaks and dips, are left out.", "A reflectance is a flat surface's at normal incidence, and the colour is that of its mirror reflection in daylight. They and ε are means over polarisations. The film is free-standing and has that mean ε, and the sunlight is AM1.5G. The sphere is far smaller than the wavelength, and a value for a range is a mean over photon energy. The dip is the lowest clear local minimum from 390 to 750 nm, and its place is only rough."], "caution": "The crystal's structure or ground state is in some doubt; see the notes after the results.", "structure": {"cell": {"a": 3.886, "b": 5.46, "c": 7.667, "alpha": 84.39, "beta": 89.79, "gamma": 83.2}, "sites": [["Ca", "1a", 0, 0, 0], ["Ca", "1a", 0.0132, 0.0935, 0.4714], ["Ca", "1a", 0.5481, 0.5345, 0.7891], ["Ca", "1a", 0.5825, 0.6265, 0.273], ["C", "1a", 0.1158, 0.5197, 0.0499], ["C", "1a", 0.2924, 0.3166, 0.1327], ["C", "1a", 0.4697, 0.1167, 0.2182], ["S", "1a", 0.5114, 0.0418, 0.7393]], "relaxed_in": "r²SCAN", "starting_structure": "a calculated one from the Open Quantum Materials Database"}, "values": {"unscreened_plasma_energy_of_free_electrons_eV": null, "polarisation_of_plasmon_and_onset": "none, as they are those of the mean ε", "lowest_plasmon_eV": null, "interband_onset_eV": null, "reflectance_percent": {"450 nm": 27, "550 nm": 25, "633 nm": 23, "650 nm": 24}, "permittivity_at_633_nm": {"ε1": 5.8, "ε2": 3.8}, "dip_in_reflectance": {"wavelength_nm": 610, "reflectance_percent": 22}, "interband_ε2": {"0.5 eV": 11, "0.75 eV": 7.3, "1 eV": 4.9, "1.25 eV": 3.6, "1.5 eV": 4.0, "2 eV": 3.5, "3 eV": 6.7, "5 eV": 3.8}, "colour_CIELAB": {"L*": 57, "a*": -5, "b*": -4, "C*": 7}, "sunlight_absorbed_by_an_opaque_piece_percent": 74, "daylight_through_a_10_nm_film_percent": 57, "width_of_hyperbolic_range_eV": 0.0, "absorption_of_a_small_sphere_in_water_um2_per_um3": {"400 to 700 nm": 12, "700 to 1350 nm": 5.7}, "mean_interband_ε2_from_800_to_2500_nm": 5.6}, "ground_state": {"method": "r²SCAN", "program": "dft", "energy_above_hull_meV_per_atom": 100, "magnetic_order": "none"}, "notes_on_the_results": {"notes": ["In this method it is a semimetal, whose few free carriers depend on how the Fermi level is smeared. Their plasma energy comes out about 0.2 eV (0.3 at 41° from b, 0.2 at 40° from a and 0.1 at 39° from c), which is too rough to count as a value, and the plasmon gets none either.", "Up to 8 eV, the mean ε₂ of the transitions between bands has local peaks of 4.9 at 1.8 eV, 8.5 at 2.5 eV and 4.9 at 5.7 eV. It is already over 1 at 0.3 eV, the lowest energy that is looked at, so no onset is given.", "At 633 nm, by axis, ε is 2.4 + 3.7i at 41° from a, 4.2 + 3.6i at 41° from c and 11 + 4.1i nearly perpendicular to the ac plane. Depending on the polarisation, the reflectance runs from 19 to 30%, a contrast of 12 points by the unrounded values.", "Between 0.5 and 5 eV, a small sphere of it in water absorbs with its most prominent peak at 1.92 eV, where its cross-section for each volume is 10 μm² per μm³ and ε is 3.6 + 4.7i for the polarisation that absorbs most. By 5 eV that cross-section has risen further, to 37. The sphere's plasmon needs ε₁ near −3.5 and a small ε₂.", "From 3.08 eV to 4.06 eV, ε₁ is negative for one polarisation and positive for another, and that is the widest of several such stretches. But to count as hyperbolic it has to be larger in size than ε₂ in both, and no such range is 0.05 eV wide. Within that stretch it comes nearest at 3.52 eV, where ε is −1.8 + 6.7i at 37° from b and 4.4 + 3.3i at 22° from a.", "The remaining notes are on the crystal's structure and ground state.", "The ground state's bands, in r²SCAN, touch or overlap only slightly, and that functional can close a real gap."]}, "run_times": {"this_property": ["r²SCAN single point with independent-particle optics (8 atoms, 210 k-points, 105-point k-mesh for the optics, 96 bands, k·p interpolation between the k-points): 47 s on 4 vCPUs (AMD EPYC)."]}}